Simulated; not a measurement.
{"step": "AlCl3* → AlCl2* + Cl*", "face": "Cu(111)", "about": "Part of a network of reactions for the thermal atomic layer deposition of Cu on itself. The slab was cut from the crystal at rev-vdW-DF2's lattice (a = 3.608 Å), and is 6.2 Å thick, with its lowest 50% of atoms held. In rev-vdW-DF2's tests of this slab with Cl, CO and an adatom, a finer k-mesh than the energies' moved an energy of adsorption by up to 0.02 eV (1.4%), a wider cell (where the site was the same) by 0.03 eV (2.2%), and more held layers by 0.04 eV (3.0%), where the percentages are of those energies' mean size.", "method": "Plane-wave PAW DFT in our DFT code. rev-vdW-DF2 made the structures and vibrations, from starts that learned potentials proposed, and r²SCAN+rVV10, optB88-vdW and RPBE are single points on those structures. optB88-vdW is close kin to rev-vdW-DF2, so their agreement shows little, and RPBE has no dispersion, so it binds large fragments too weakly. A star marks what is adsorbed. Each fragment is alone in its cell on a clean face, where a film that grows is crowded and rough. Energies are electronic, with no zero-point energy unless they say so. The slab is Cu64, with its lowest 32 atoms held, in a cell of 0.90 nm² by 22.5 Å, with a dipole correction. Its k-mesh is 2×2 shifted for structures and 4×4 shifted for energies, which are extrapolated from a Gaussian smearing of 0.2 eV. Each energy had a search for lower electronic states. rev-vdW-DF2's also tested for a magnet, and the other methods have spin only where it found one. Wavenumbers are with the slab held still, so by the reduced mass the stretch of a bond to one of its atoms is too low, by up to about half where that atom is much the lighter. Reactants and products are each at their lowest found, and apart, from runs that aren't among those timed here. For a metal complex that any cycle doses, a whole silane, H2, O2, O3 and N2O, that is only among the forms in which it lands from the gas. Free molecules and solids were relaxed in rev-vdW-DF2 too, in cells and meshes of their own, and each method has one cutoff for them and the slab. Atoms count as bonded within 1.22 times the sum of their covalent radii plus 0.1 Å, and hollows of different stacking aren't told apart.", "search": "The learned potential PET-MAD began 18 scans and 40 guesses with the bonds half made, and refined the lowest, which it also tried at 24 other places. Another learned potential climbed from 32 copies of the lowest tops. DFT tried 4 of the lowest paths, and a lower one may exist. Moves between sites and conformers are taken to be faster than the step. One calculator jumped between all these structures, which is the likely cause of any warning on its trajectory's energy.", "known_errors": ["Against 15 barriers of small molecules on Ru, Rh, Ir and NiAl, derived from measurements (three are those of functionals that match molecular beams, one of them RPBE), the mean absolute error was 0.41 eV (46% of the mean size) in rev-vdW-DF2, 0.50 (55%) in r²SCAN+rVV10, 0.35 (39%) in optB88-vdW and 0.16 (18%) in RPBE. On average rev-vdW-DF2 put the 7 from the gas 0.56 eV (77%) too low, the 5 splittings on the surface 0.29 eV (31%) too low and the 3 recombinations 0.28 eV (22%) too high. In rev-vdW-DF2, 29 differences between them of over 0.2 eV (0.87 on average) were 58% off, and 86% had the right sign. So rev-vdW-DF2 missed our pass mark (0.2 eV and 25%, with differences under 50% off and 85% right in sign). RPBE met it. Trends between faces are barely tested. No measured case had a halogen, a precursor or a large ligand, or was on Mo or a silicide.", "In all 26 whole reactions that were checked against tabulated enthalpies (of metal halides, carbonyls and RuO₄), all four methods put the way from the gaseous precursor to the film too far uphill, by a mean 1.6 to 1.9 eV a molecule (47% to 57% of the mean size). Their spread doesn't show this error, and how it's shared among the steps is unknown.", "A random 162 steps were searched again on PET-MAD alone, about three times as hard and from another seed. In rev-vdW-DF2 its top was over 0.1 eV lower (about 14% of a typical barrier) in 24, and that much higher in 11. Only 10 of the lower ones were converged saddles that lead to the products, and those were at most 0.5 eV lower.", "As a test of the program alone, VASP made r²SCAN+rVV10 single points on the same structures for 1099 steps of smaller fragments without spin. Its barriers differed from our DFT code's by a mean 0.004 eV (0.6% of their mean size), and by at most 0.03."], "outcome": "The top is a saddle that was converged on DFT's forces, with a negative curvature along its mode. DFT relaxations from its two sides gave the structures before and after it. Those could stop at 0.05 eV/Å, so either may be a shelf and no true minimum.", "top_above_the_reactants_eV": {"rev-vdW-DF2": 0.21, "r²SCAN+rVV10": 0.19, "optB88-vdW": 0.24, "RPBE": 0.2, "range": "0.05 eV, 24% of their mean size (0.05 eV without RPBE)"}, "top_above_the_free_molecule_eV": {"rev-vdW-DF2": -1.08, "r²SCAN+rVV10": -1.49, "optB88-vdW": -1.1, "RPBE": -0.06, "range": "1.43 eV, 153% of their mean size (0.41 eV without RPBE)", "signs": "agree"}, "reaction_energy_eV": {"rev-vdW-DF2": 0.14, "r²SCAN+rVV10": 0.07, "optB88-vdW": 0.19, "RPBE": 0.16, "range": "0.12 eV, 86% of their mean size (0.12 eV without RPBE)", "signs": "agree"}, "rates": {"about": "By transition-state theory, at kT/h over the highest in free energy of the top and the two sides, with no tunnelling, diffusion or count of equivalent paths. Where two fragments meet, a constant is per site, and is to be multiplied by both coverages. The adsorbate's atoms vibrate harmonically on a rigid slab, with imaginary modes and those under 50 cm⁻¹ raised to that, which understates the entropy of what is loosely bound.", "°C": [200, 300, 400], "forward": {"rev-vdW-DF2_zero_point_change_to_the_top_eV": -0.01, "rev-vdW-DF2_prefactor_over_the_top_at_300_°C_per_s": "2.8e+12", "log10_rate_constant_per_s": {"rev-vdW-DF2": [10.4, 10.7, 11.0], "r²SCAN+rVV10": [10.6, 10.9, 11.2], "optB88-vdW": [10.0, 10.5, 10.8], "RPBE": [10.5, 10.8, 11.1], "range": [0.6, 0.4, 0.4], "range_without_RPBE": [0.6, 0.4, 0.4]}}, "backward": {"rev-vdW-DF2_zero_point_change_to_the_top_eV": 0.0, "rev-vdW-DF2_prefactor_over_the_top_at_300_°C_per_s": "2.1e+12", "log10_rate_constant_per_s": {"rev-vdW-DF2": [11.6, 11.8, 11.8], "r²SCAN+rVV10": [11.2, 11.4, 11.5], "optB88-vdW": [11.8, 11.9, 12.0], "RPBE": [11.9, 12.0, 12.1], "range": [0.7, 0.6, 0.6], "range_without_RPBE": [0.6, 0.5, 0.5]}}, "from_the_gas": {"about": "Of an ideal gas that is trapped at every collision, and then either leaves or takes this step, on 15 sites a nm².", "collisions_per_site_and_s_at_10_Pa": [7000.0, 6400.0, 5900.0], "log10_chance_per_collision": {"rev-vdW-DF2": [0.0, 0.0, 0.0], "r²SCAN+rVV10": [0.0, 0.0, 0.0], "optB88-vdW": [0.0, 0.0, 0.0], "RPBE": [-3.2, -3.2, -3.1], "range": [3.2, 3.2, 3.1], "range_without_RPBE": [0.0, 0.0, 0.0]}}}, "in_rev-vdW-DF2": {"apart": {"AlCl3*": "Al to 3 Cu; Cl to 1 Cu (×2)", "AlCl2*": "Al to 3 Cu; Cl to 1 Cu", "Cl*": "Cl to 3 Cu"}, "along_the_path": {"before": {"eV_against_the_top_on_the_structures_mesh": -0.25, "parting_Al1–Cl2_Å": 2.17, "bonded": "Al to 3 Cu; Cl to 1 Cu"}, "top": {"eV_against_the_top_on_the_structures_mesh": 0.0, "parting_Al1–Cl2_Å": 3.66, "bonded": "Al to 3 Cu; Cl to 3 Cu"}, "after": {"eV_against_the_top_on_the_structures_mesh": -0.06, "parting_Al1–Cl2_Å": 4.62, "bonded": "Al to 3 Cu; Cl to 3 Cu"}}, "at_the_top": {"bonds_to_the_slab_Å": {"Al1–Cu(s)": [2.43, 2.53, 2.84], "Cl2–Cu(s)": [2.37, 2.38, 2.42]}, "own_bonds_Å": {"Al1–Cl3": 2.14, "Al1–Cl4": 2.12}, "bader_charge_e": -0.19, "bader_charges_e": {"Al1": 1.86, "Cl2": -0.5, "Cl3": -0.77, "Cl4": -0.78}, "work_function_eV": {"clean": 5.02, "with_it": 5.69}, "d_band_centre_of_the_bonded_atoms_when_clean_eV": -2.44, "largest_move_of_a_slab_atom_Å": 0.13, "wavenumbers_cm-1": "23i 16 23 48 86 95 99 104 199 213 446 516", "structure_Å": "Al1 0.00 0.00 2.08; Cl2 3.22 -1.73 1.90; Cl3 0.89 1.65 3.11; Cl4 -0.71 -1.53 3.38; Cu(s) 1.81 -0.92 0.10; Cu(s) 0.60 1.27 -0.02; Cu(s) -0.69 -0.95 -0.05; Cu(s) 3.15 -3.22 0.05; Cu(s) 4.48 -0.93 0.05"}}, "run_times": ["a search for a fragment's poses with the learned potential PET-MAD (68 atoms): 752 s on 16 vCPUs (Intel Xeon).", "a search for a step's saddles with the learned potential PET-MAD (68 atoms): 616 s on 16 vCPUs (AMD EPYC).", "rev-vdW-DF2 search for a saddle and its ends in our DFT code, with the learned potential PET-MAD choosing the steps, 2 runs (68 atoms): 389 to 795 s each on 16 vCPUs (Intel Xeon).", "rev-vdW-DF2 relaxation of a slab in our DFT code (64 atoms): 33 s on 16 vCPUs (AMD EPYC).", "rev-vdW-DF2 single point on a slab in our DFT code, with a search for lower electronic states, 3 runs (64 to 68 atoms): 61 to 1,123 s each on 16 vCPUs (AMD EPYC, Intel Xeon).", "r²SCAN+rVV10 single point on a slab in our DFT code, with a search for lower electronic states, 2 runs (64 to 68 atoms): 156 to 266 s each on 16 vCPUs (AMD EPYC).", "optB88-vdW single point on a slab in our DFT code, with a search for lower electronic states, 2 runs (64 to 68 atoms): 51 to 60 s each on 16 vCPUs (AMD EPYC).", "RPBE single point on a slab in our DFT code, with a search for lower electronic states, 2 runs (64 to 68 atoms): 42 to 86 s each on 16 vCPUs (AMD EPYC).", "searches for saddles and their ends with a learned potential, and not DFT (68 atoms): 26 s on one shared H100.", "rev-vdW-DF2 force constants of an adsorbate by finite differences in our DFT code (68 atoms): 361 s on 16 vCPUs (Intel Xeon)."]}